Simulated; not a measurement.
{"material": "amorphous B₆₂H₂₁Si₁₇ at 2.170 g/cm³", "family": "covalent amorphous films", "design": {"base": "B", "second": "H", "second_percent": 21, "third": "Si", "third_percent": 17, "fourth": null, "fourth_percent": 0, "packing": 98}, "nominal_atomic_percent": {"B": 62.0, "H": 21.0, "Si": 17.0}, "method": "One cell of this glass, which learned potentials quenched from the melt and DFT then relaxed. One cell's values scatter about the glass's. Springs hindered gas molecules from forming while it was hot, and where there is Si they also hinder any O from bonding to C or H. The density is an input. So fast a quench leaves far more dangling bonds than a real film has, and the composition may really crystallise or unmix. VASP then calculated the cells in r²SCAN+rVV10 at one k-point, without spin. A cell counts as relaxed if no force is over 0.15 eV/Å. A learned potential proposes how the ions follow a strain or a field, and directions in which it slides are pinned. That can leave one cell's modulus a fifth too high. The moduli are Voigt's averages, an upper bound. Neighbours are counted within 0.4 Å of the sum of their covalent radii but not across four-membered rings, and their means are over the atoms other than hydrogen. The mean bond length averages each kind of bond's median, and leaves out bonds to hydrogen. The formation energy is from the elements' crystals and molecules, whose runs had their own cutoff and k-meshes, with no correction. The electrons' responses are plain r²SCAN's. The spectrum is of independent electrons on a finer mesh, with the empty bands raised by HSE06's shift. The index is at 633 nm, from ε∞ in a finite field, with that spectrum's dispersion. A defect's absorption can pull a cell's index below √ε∞.", "check_against_measurements": {"summary": "Against measurements on deposited films, at their measured densities, this method's mean error, and its root-mean-square error in a change, were: Young's modulus 15% high and 31% (9 cases, and 4 with no value); index 31% high and 76% (10 cases, and 7 with no value); dielectric constant κ 4% low and 23% (13 cases, and 1 with no value). Over amorphous materials of all sorts, they were 1% high and 2% for 50 bond lengths, and 1% high and 13% for 53 coordination numbers. The index did no better than predicting no change. No formation energy or thermal conductivity was compared.", "properties": {"Young's modulus": {"bar": "missed, with an error in a change of 31%, against a bar of 22% and 143% for predicting no change", "least_change_taken_as_resolved": "37%"}, "dielectric constant κ": {"bar": "missed, with an error in a change of 23%, against a bar of 15% and 40% for predicting no change", "least_change_taken_as_resolved": "27%"}, "mean bond length": {"bar": "missed, with an error in a change of 2.7% among films, against a bar of 2% and 22% for predicting no change", "least_change_taken_as_resolved": "4%"}, "mean coordination number": {"bar": "missed, with an error in a change of 13% (15% among films), against a bar of 10% and 69% for predicting no change", "least_change_taken_as_resolved": "17%"}}, "failed": {"refractive index": "an error in a change of 76%, against a bar of 3.5% and 18% for predicting no change"}}, "atoms_in_the_cell": {"B": 73, "H": 25, "Si": 20}, "density_g_per_cm3": 2.17, "youngs_modulus_gpa": 174.519, "mean_coordination": 5.57, "mean_bond_length_angstrom": 1.87, "formation_energy_ev_per_atom": 0.178, "pressure_gpa": 1.944, "bulk_modulus_gpa": 102.545, "shear_modulus_gpa": 71.738, "electronic_dielectric_constant": 10.879, "hse06_gap_between_levels_at_gamma_ev": 1.068, "failures": [], "structure_from_the_learned_potential": {"cubic_cell_side_angstrom": 10.174, "positions_angstrom": {"B": [[6.633, 4.69, 1.976], [5.117, 2.857, 7.004], [5.571, 3.302, 8.759], [0.387, 6.456, 6.338], [5.853, 8.088, 3.285], [4.796, 9.552, 9.042], [0.53, 1.441, 5.394], [1.755, 5.975, 0.325], [0.652, 4.68, 0.209], [1.683, 7.006, 9.061], [2.365, 4.315, 0.004], [3.787, 0.998, 9.04], [1.757, 2.398, 4.061], [4.787, 4.725, 2.24], [10.112, 1.944, 3.865], [0.991, 2.121, 2.467], [6.456, 1.419, 0.103], [8.694, 9.435, 4.153], [9.703, 9.888, 10.083], [6.421, 9.886, 9.788], [7.171, 6.309, 1.309], [4.606, 6.704, 2.59], [3.029, 5.676, 9.229], [0.583, 7.925, 3.168], [1.687, 0.569, 1.985], [9.862, 4.534, 8.95], [1.134, 9.996, 5.328], [1.244, 9.512, 3.488], [0.132, 0.633, 2.684], [7.969, 6.231, 4.171], [1.892, 6.893, 7.204], [4.82, 9.963, 7.24], [3.993, 2.708, 8.448], [6.704, 2.116, 6.278], [7.833, 1.838, 7.511], [5.52, 5.887, 1.211], [0.306, 6.992, 7.963], [1.978, 4.102, 6.859], [2.705, 9.901, 4.605], [9.595, 5.363, 7.378], [5.089, 6.943, 4.342], [7.149, 2.446, 9.038], [0.106, 6.192, 9.614], [7.479, 7.412, 2.764], [5.289, 1.187, 6.294], [2.702, 1.872, 2.502], [9.996, 0.266, 4.321], [2.988, 5.436, 7.396], [0.712, 0.256, 0.788], [9.112, 0.013, 1.573], [2.802, 3.989, 8.493], [1.907, 5.639, 6.01], [2.226, 1.185, 5.434], [3.968, 1.409, 7.292], [2.946, 0.015, 2.921], [0.457, 4.716, 6.132], [8.74, 8.65, 2.593], [4.727, 2.267, 10.023], [8.126, 5.729, 2.55], [6.246, 9.293, 8.134], [6.716, 7.34, 4.581], [6.708, 0.3, 6.848], [6.834, 3.318, 7.579], [1.177, 3.497, 9.14], [4.964, 0.56, 0.129], [0.346, 3.792, 7.575], [5.788, 4.267, 3.574], [7.449, 4.619, 3.679], [4.534, 5.403, 3.844], [5.943, 7.46, 1.701], [6.329, 5.581, 4.79], [7.33, 0.547, 8.561], [3.237, 1.336, 4.055]], "H": [[4.316, 7.441, 5.306], [6.261, 5.187, 5.938], [4.528, 0.224, 1.167], [9.862, 7.975, 2.182], [9.262, 5.549, 2.208], [3.505, 7.206, 2.281], [0.911, 9.245, 6.217], [3.764, 9.484, 2.459], [2.557, 7.966, 6.841], [2.457, 3.251, 6.235], [7.153, 2.42, 5.213], [1.988, 8.119, 9.365], [4.1, 5.565, 6.984], [2.659, 0.709, 9.298], [5.508, 4.519, 9.122], [5.554, 3.048, 3.944], [5.647, 8.304, 0.933], [0.658, 9.233, 0.092], [4.675, 3.637, 6.23], [4.148, 8.588, 9.317], [6.927, 3.789, 1.263], [0.012, 4.226, 5.152], [9.899, 8.05, 7.962], [2.036, 3.642, 4.248], [2.801, 1.418, 6.63]], "Si": [[7.534, 1.306, 1.873], [9.243, 10.124, 8.184], [8.349, 6.811, 9.956], [0.294, 1.7, 9.553], [8.72, 3.228, 9.914], [9.605, 7.274, 4.735], [3.642, 3.283, 1.296], [5.134, 1.436, 4.368], [6.691, 7.17, 8.272], [1.755, 6.505, 2.332], [8.496, 2.959, 3.307], [9.796, 2.006, 7.052], [7.965, 8.938, 0.521], [10.034, 3.553, 1.637], [3.72, 8.844, 5.958], [7.43, 9.014, 5.54], [6.525, 10.015, 3.435], [2.604, 5.267, 4.19], [4.969, 6.063, 9.511], [7.586, 5.236, 7.268]]}}, "structure_relaxed_by_dft": {"cubic_cell_side_angstrom": 10.174, "positions_angstrom": {"B": [[6.606, 4.81, 1.985], [5.128, 2.838, 6.98], [5.578, 3.322, 8.736], [0.391, 6.453, 6.399], [5.739, 8.21, 3.585], [4.654, 9.627, 8.828], [0.609, 1.399, 5.383], [1.739, 5.928, 0.335], [0.631, 4.616, 0.205], [1.57, 7.022, 9.18], [2.367, 4.3, 10.14], [3.732, 1.053, 9.028], [1.765, 2.38, 4.039], [4.761, 4.791, 2.276], [10.113, 1.899, 3.88], [0.99, 2.117, 2.454], [6.435, 1.38, 0.092], [8.724, 9.449, 4.196], [9.66, 9.852, 10.027], [6.388, 9.845, 9.737], [7.045, 6.49, 1.38], [4.464, 6.584, 2.596], [2.968, 5.752, 9.142], [0.633, 7.924, 3.165], [1.667, 0.575, 1.93], [9.863, 4.435, 8.945], [1.259, 9.941, 5.286], [1.323, 9.497, 3.443], [0.142, 0.618, 2.671], [7.98, 6.302, 4.21], [1.986, 6.869, 7.355], [4.978, 9.859, 6.969], [4.007, 2.705, 8.428], [6.716, 2.139, 6.254], [7.846, 1.796, 7.488], [5.427, 6.006, 1.233], [0.3, 6.958, 8.015], [1.956, 4.052, 6.864], [2.791, 9.886, 4.501], [9.601, 5.36, 7.428], [5.071, 6.935, 4.625], [7.133, 2.413, 9.004], [0.021, 6.107, 9.618], [7.416, 7.5, 2.848], [5.318, 1.204, 6.241], [2.698, 1.901, 2.429], [10.072, 0.213, 4.319], [3.026, 5.352, 7.365], [0.67, 0.186, 0.749], [9.097, 0.018, 1.526], [2.824, 3.977, 8.463], [1.913, 5.644, 6.063], [2.317, 1.15, 5.37], [4.025, 1.32, 7.291], [2.969, 0.047, 2.813], [0.459, 4.711, 6.144], [8.72, 8.716, 2.608], [4.758, 2.282, 10.01], [8.069, 5.856, 2.541], [6.2, 9.313, 8.101], [6.735, 7.347, 4.755], [6.714, 0.322, 6.811], [6.849, 3.311, 7.564], [1.219, 3.465, 9.083], [4.923, 0.552, 0.045], [0.308, 3.743, 7.534], [5.811, 4.339, 3.598], [7.481, 4.684, 3.684], [4.499, 5.423, 3.903], [5.73, 7.596, 1.912], [6.429, 5.568, 4.846], [7.267, 0.593, 8.567], [3.299, 1.364, 3.96]], "H": [[4.407, 7.181, 5.681], [6.302, 5.125, 5.978], [4.465, 0.157, 1.048], [9.842, 7.977, 2.235], [9.193, 5.7, 2.166], [3.37, 7.206, 2.386], [1.107, 9.199, 6.205], [3.807, 9.531, 2.351], [2.571, 7.88, 7.105], [2.429, 3.187, 6.236], [7.177, 2.472, 5.192], [1.806, 8.143, 9.502], [4.141, 5.426, 6.935], [2.602, 0.779, 9.294], [5.502, 4.531, 9.135], [5.603, 3.094, 3.911], [5.392, 8.448, 1.159], [0.64, 9.2, 0.096], [4.666, 3.614, 6.206], [3.96, 8.679, 9.069], [6.903, 3.929, 1.237], [0.022, 4.27, 5.124], [9.912, 8.025, 8.003], [2.009, 3.625, 4.225], [2.861, 1.329, 6.592]], "Si": [[7.554, 1.32, 1.855], [9.132, 10.016, 8.107], [8.282, 6.826, 9.991], [0.329, 1.648, 9.426], [8.755, 3.077, 9.871], [9.655, 7.297, 4.765], [3.668, 3.31, 1.265], [5.195, 1.483, 4.348], [6.671, 7.185, 8.274], [1.742, 6.47, 2.326], [8.522, 3.009, 3.339], [9.817, 1.914, 7.033], [7.861, 8.906, 0.641], [9.986, 3.48, 1.623], [4.381, 8.905, 5.198], [7.635, 8.966, 5.777], [6.717, 10.07, 3.566], [2.594, 5.284, 4.244], [4.878, 6.203, 9.531], [7.584, 5.229, 7.294]]}}, "run_times": ["melt and quenches on learned NEPs in LAMMPS, and an anneal on PET-MAD-S 1.6, 6 runs (116 to 118 atoms): 3,557 to 6,649 s each on 4 vCPUs (AMD EPYC, Intel Xeon).", "r²SCAN+rVV10 relaxation in VASP, 6 runs (116 to 118 atoms): 428 to 698 s each on 16 vCPUs (AMD EPYC, Intel Xeon).", "r²SCAN response to a field in VASP, with no result: 50 s on 16 vCPUs (AMD EPYC).", "r²SCAN+rVV10 elastic constants in VASP, 6 runs (116 to 118 atoms): 459 to 845 s each on 16 vCPUs (AMD EPYC, Intel Xeon).", "HSE06 levels in VASP, 4 runs (116 to 118 atoms): 38 to 64 s each on 16 vCPUs (AMD EPYC, Intel Xeon).", "r²SCAN optical spectrum in VASP, 4 runs (116 to 118 atoms): 186 to 243 s each on 16 vCPUs (AMD EPYC, Intel Xeon).", "r²SCAN response to a field in VASP, 3 runs (116 to 118 atoms): 591 to 994 s each on 16 vCPUs (AMD EPYC, Intel Xeon).", "r²SCAN+rVV10 force constants in VASP, 3 runs (116 to 118 atoms): 463 to 515 s each on 16 vCPUs (AMD EPYC)."]}